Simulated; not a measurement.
{"material": "amorphous La₆₇Hf₂₅Ta₈ oxide", "nominal_atomic_percent": {"Hf": 9.24, "La": 24.77, "O": 63.03, "Ta": 2.96}, "how_its_cells_were_made": "The learned potential PET-MAD-S 1.6 cooled 6 melts of about 101 atoms (starting temperature 3900 to 4500 K) at 86 to 99 K/ps, with its pressure corrected to DFT's, to 45% of their starting temperature, and then to 300 K in a few ps. VASP, in r²SCAN+rVV10 without spin, then relaxed each glass's atoms and volume at 0 K. Springs kept the hot anions from pairing. So fast a quench leaves more disorder than a real glass has, and the composition may really crystallise or unmix.", "cell": "Number 2 of 6. One cell's values scatter about the glass's.", "atoms_in_the_cell": {"Hf": 9, "La": 25, "O": 63, "Ta": 3}, "structure": {"method": "A learned potential's quench, last relaxed in r²SCAN+rVV10 by our DFT code.", "cubic_cell_side_angstrom": 11.508, "positions_angstrom": {"Hf": [[1.1, 7.14, 11.31], [7.67, 3.74, 5.76], [7.76, 4.02, 1.87], [5.92, 10.61, 8.76], [4.48, 5.05, 6.76], [1.32, 1.3, 3.77], [6.88, 6.72, 0.44], [7.13, 0.46, 5.78], [8.25, 9.15, 4.54]], "La": [[9.98, 1.1, 10.77], [9.19, 4.57, 10.21], [0.8, 10.83, 8.8], [6.36, 1.22, 0.63], [10.31, 6.84, 2.63], [1.36, 4.27, 9.19], [4.48, 4.69, 11.3], [4.69, 2.96, 3.78], [2.96, 1.24, 10.73], [1.67, 4.38, 5.31], [6.65, 6.97, 8.33], [4.39, 9.16, 5.57], [9.45, 0.7, 3.23], [8.58, 9.44, 0.34], [4.44, 8.72, 11.45], [6.41, 2.52, 8.82], [6.03, 6.28, 3.78], [2.56, 7.63, 8.07], [2.53, 7.2, 3.01], [10.32, 7.81, 9.15], [0.47, 3.7, 1.24], [0.45, 9.14, 5.38], [0.48, 10.13, 1.47], [3.31, 1.02, 6.85], [10.42, 2.46, 6.84]], "O": [[0.57, 8.4, 3.15], [7.08, 4.08, 3.82], [6.79, 10.94, 10.53], [8.23, 2.08, 1.82], [7.16, 4.72, 11.5], [10.67, 9.64, 7.48], [2.18, 0.38, 2.01], [7.61, 9.26, 8.25], [5.57, 6.8, 10.4], [4.3, 11.07, 0.7], [5.02, 2.47, 10.77], [5.68, 3.48, 1.73], [10.85, 8.16, 0.46], [8.08, 2.33, 10.43], [4.66, 0.67, 8.82], [9.11, 6.35, 7.7], [11.41, 4.53, 7.13], [11.02, 3.15, 10.43], [9.66, 10.16, 9.81], [0.82, 0.06, 10.98], [5.27, 4.61, 8.56], [9.06, 8.98, 2.77], [8.31, 3.49, 7.71], [9.85, 11.22, 1.13], [7.81, 6.19, 2.23], [11.34, 5.9, 10.17], [1.89, 1.64, 8.63], [0.1, 11.14, 3.9], [2.29, 3.1, 3.3], [6.16, 2.22, 5.88], [6.46, 5.31, 6.13], [5.3, 0.86, 2.8], [9.45, 4.58, 5.37], [4.64, 9.16, 9.08], [3.21, 0.39, 4.39], [3.98, 5.39, 4.56], [3.71, 3.24, 6.15], [8.36, 7.14, 10.61], [4.69, 7.15, 7.02], [4.02, 9.38, 3.13], [2.36, 3.43, 11.24], [6.54, 8.64, 0.92], [0.19, 7.21, 7.12], [0.97, 2.03, 5.62], [8.81, 10.51, 6.01], [2.46, 8.0, 5.25], [1.08, 8.56, 9.7], [4.92, 6.46, 1.53], [2.28, 8.44, 0.88], [9.61, 7.66, 5.17], [0.1, 5.95, 4.58], [2.57, 5.38, 7.39], [9.72, 4.54, 1.25], [2.6, 6.24, 10.24], [10.24, 0.67, 8.32], [1.03, 5.98, 1.54], [11.29, 2.07, 2.7], [8.7, 1.82, 5.33], [5.51, 10.93, 6.56], [6.55, 8.26, 4.86], [7.56, 0.42, 7.86], [7.39, 11.0, 4.04], [2.25, 10.2, 7.03]], "Ta": [[9.07, 10.59, 7.98], [3.88, 11.18, 2.59], [10.39, 6.09, 6.22]]}}, "density": {"method": "The volume that VASP's r²SCAN+rVV10 gave after the learned potential's quench.", "known_error": "It was 4% from the measured density (root mean square) in 45 oxide glasses and dense films.", "g_per_cm3": 7.22}, "thermal_conductivity": {"method": "Calculated by the harmonic theory of Allen and Feldman, in r²SCAN+rVV10 without spin, by our plane-wave PAW DFT code. That relaxed the cell's atoms again at its volume, to 0.003 eV/Å, and found its force constants by perturbation theory, at 500 eV and Γ. They were interpolated to 4×4×4 wavevectors, with the long-ranged forces of the Born charges. A mode's diffusivity sums its couplings to the others by the heat flux, and we gave that sum's delta function a Gaussian's standard deviation of 0.89 meV, which is four spacings of the lower half of the modes. The modes have Bose–Einstein statistics, and the structure is frozen at every temperature. Anharmonicity, the long free paths of sound waves, any electrons' heat and a film's interfaces are left out.", "known_error": "It usually reads low, and it failed its check on films. For about 55 bulk oxide glasses at room temperature, it gave a median 0.8 of the measured value, and 0.65 to 1.1 for eight in ten. About a quarter of those were measured as diffusivities, which we multiplied by our own heat capacities. For 19 oxide and nitride films the median was 0.8 too, but that range was 0.5 to 1.6, and it predicted the changes between one laboratory's films no better than assuming none. In–Zn and In–Ga–Zn oxides read 0.45 to 0.75, and no oxide of Hf or Zr could be checked. Other temperatures are nearly unchecked, and the cold values can be much lower still, as Si₃N₄'s was at 100 K.", "at_300_k_w_per_m_k": 0.748, "along_x_y_and_z_at_300_k_w_per_m_k": [0.751, 0.772, 0.722], "by_temperature_w_per_m_k": {"100 K": 0.42, "150 K": 0.554, "200 K": 0.646, "250 K": 0.707, "300 K": 0.748, "400 K": 0.797, "500 K": 0.823, "600 K": 0.838}}, "dielectric_response": {"method": "Perturbation theory in r²SCAN+rVV10 by our DFT code, on a shifted 2×2×2 mesh, with the ions' part from the harmonic modes at Γ. One soft mode can dominate that part in a cell.", "known_error": "These weren't themselves checked against measurements. In 356 oxide cells both constants were a median 2% above those of a method in VASP, whose static constant erred by about 25% against measured oxides. That one was 1.6 to 1.8 times too high for five of nine films with much La or Zr, and only 0.4 to 0.6 of the four highest measured constants, those of Nb₂O₅, SrTa₂O₆, LaLuO₃ and a bismuth borate.", "electronic_dielectric_constant": 4.31, "static_dielectric_constant": 26.9, "mean_born_charges_e": {"Hf": 4.75, "La": 4.17, "O": -2.61, "Ta": 5.75}}, "run_times": ["r²SCAN+rVV10 relaxation, perturbation theory with a field and Allen–Feldman sums in our DFT code (100 atoms): 790 s on 16 vCPUs (AMD EPYC)."]}